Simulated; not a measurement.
{"formula": "CoFeS3", "space_group": "Cmc2_1", "property": "orbital make-up of the electronic states", "method": {"name": "r²SCAN, with Löwdin's projections of the states", "program": "our DFT code", "known_error": "In our tests on 61 crystals, our DFT code and VASP agreed within 0.05 eV on a centre and 1 point on a share nine times in ten, but another choice of orbitals often changes a share by 10 to 60% of itself, and typically moves a centre by 0.1 eV, or by 0.3 for an early metal's d and 0.7 for a metal's p."}, "notes": ["Our DFT code projects the states on free atoms' orbitals, made orthogonal by Löwdin's method, and our own script averages over energy, so counts and shares are approximate.", "A shell's centre is the mean energy of the middle 80% of its filled states, over all its element's atoms, and its marks are the means around their 10% and 90% points. Its count includes its share of the bonds, so a formally empty shell has one too.", "Energies are from the Fermi level, and states are counted down to −12 eV, or −17 for S 3p. A shell may have gaps between its marks, so its centre is a mean and needn't be a level. Weight in a distant band can pull a mark far out, and the centre too.", "Densities of states are of both spins, and are converged to about 5%, except beside narrow peaks and in dips. Those at the Fermi level are averaged over about 0.1 eV, so beside a steep edge they take in its tail.", "The rest of the states lies in shells that aren't named, such as most elements' outer s, or in no orbital, as between the atoms. Most metals' empty p shells aren't projected on, so their neighbours' counts and shares take in part of that weight.", "The remaining notes are on the crystal's structure and ground state.", "Without a U, r²SCAN can turn an insulating sulfide or selenide with moments into a metal, as r²SCAN did GaV₄S₈ in our tests, though most such metals had no gap in HSE06 either.", "r²SCAN can give a metal moments that are too large, or that the real one lacks, and can choose the wrong order."], "structure": {"cell": {"a": 3.312, "b": 17.487, "c": 4.623}, "sites": [["Co", "4a", 0, 0.0226, 0], ["Fe", "4a", 0, 0.3266, 0.0095], ["S", "4a", 0, 0.1341, 0.2157], ["S", "4a", 0, 0.2105, 0.8112], ["S", "4a", 0, 0.4446, 0.1977]], "relaxed_in": "r²SCAN", "starting_structure": "a calculated one from the Alexandria database"}, "values": {"filled_shells": {"Co 3d": {"electrons_per_atom": 7.8, "centre_eV": -2.23, "lower_mark_eV": -5.1, "upper_mark_eV": -0.8}, "Fe 3d": {"electrons_per_atom": 6.8, "centre_eV": -1.83, "lower_mark_eV": -4.9, "upper_mark_eV": -0.6}, "S 3p": {"electrons_per_atom": 4.4, "centre_eV": -5.02, "lower_mark_eV": -7.6, "upper_mark_eV": -2.0}}, "states_at_the_fermi_level_per_eV_per_atom": 0.25, "mean_states_per_eV_per_atom_in_ranges_from_the_fermi_level": {"−1.5 to 0 eV": 1.0, "−0.3 to 0 eV": 0.31, "0 to 0.3 eV": 0.3, "0 to 1.5 eV": 0.45}, "shares_at_the_fermi_level_percent": {"Co 3d": 50, "S 3p": 26, "Fe 3d": 18, "the rest": 6}, "states_at_the_fermi_level_per_eV_per_atom_of_its_element": {"Co 3d": 0.62, "Fe 3d": 0.23, "S 3p": 0.11}}, "ground_state": {"method": "r²SCAN", "program": "our DFT code", "energy_above_hull_meV_per_atom": 118, "magnetic_order": "antiferromagnetic"}, "notes_on_the_results": {"notes": ["Within 1.5 eV of the Fermi level the density of states, per eV and atom and averaged over about 0.1 eV, is highest (1.82) at −1.35 eV. It stays above half of that from −1.88 to −0.58 eV, which reaches beyond those 1.5 eV. Within 1.5 eV of the Fermi level it is lowest (0.14) at +0.55 eV."]}, "run_times": {"this_property": ["Our DFT code, r²SCAN single point with density of states (20 atoms, 192 k-points, 1,120-point k-mesh for the density of states, spin-polarised): 3.6 min on 16 vCPUs (AMD EPYC)."]}}